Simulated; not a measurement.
{"formula": "Sn2TeSe2", "space_group": "R-3m", "property": "one free layer's structure and bands, and the energy to peel it off the crystal", "method": {"name": "r²SCAN+rVV10", "program": "dft", "known_error": "In our tests its exfoliation energies lay within the wide scatter of measurements for three crystals and 35% under the one measurement for a fourth, and of gapless layers only graphene has been compared, whose work function it put 0.3 eV too low."}, "notes": ["The layer's values leave out spin–orbit coupling.", "The shortest contact between the crystal's layers is Se–Se.", "The layer was relaxed with about 14 Å of vacuum between its images, keeping its symmetry, and wasn't tested for distortions or unstable vibrations. Its cell is converged to about 0.3% by its stress, with any steps made between relaxations in fixed cells.", "The space group and the ground state are the bulk crystal's, as are the sizes of the errors in the later notes, though their warnings about the method hold for the layer too."], "caution": "Some of these results are doubtful; see the notes after them.", "structure": {"free_layer": {"layer_group_in_its_standard_setting": "p-3m1", "cell": {"a": 4.034, "b": 4.034, "gamma": 120.0}, "columns": ["element", "x", "y", "height_Å"], "atoms": [["Sn", 0.6667, 0.3333, -2.02], ["Sn", 0.3333, 0.6667, 2.02], ["Te", 0.0, 0.0, 0.0], ["Se", 0.3333, 0.6667, -3.502], ["Se", 0.6667, 0.3333, 3.502]], "relaxed_in": "r²SCAN+rVV10"}, "bulk_crystal": {"cell": {"a": 4.073, "c": 28.935}, "sites": [["Sn", "6c", 0, 0, 0.4025], ["Te", "3a", 0, 0, 0], ["Se", "6c", 0, 0, 0.2135]], "relaxed_in": "r²SCAN+rVV10", "starting_structure": "a calculated one from the Alexandria database"}}, "values": {"exfoliation_energy_meV_per_Å2": 20.4, "exfoliation_energy_meV_per_atom": 59, "exfoliation_energy_from_a_better_stacking_meV_per_Å2": 20.7, "layer_band_gap_eV": 0.0, "layer_states_at_fermi_level_per_eV_per_atom": 0.43, "layer_work_function_eV": 5.17, "layer_magnetic_order": "none", "layer_thickness_between_outermost_nuclei_Å": 7.0, "layer_strain_when_freed_percent": -1.0, "layer_spacing_in_the_crystal_Å": 9.64, "shortest_contact_between_layers_Å": 3.59}, "ground_state": {"method": "r²SCAN+rVV10", "program": "dft", "energy_above_hull_meV_per_atom": 53, "magnetic_order": "none"}, "notes_on_the_results": {"notes": ["By an estimate from runs of rigid layers, the crystal would gain 0.3 meV/Å² by sliding its layers to another stacking."]}, "run_times": {"this_property": ["r²SCAN+rVV10 single point, 6 runs (5 atoms): from 7 s (196 k-points, cell with vacuum) to 31 s (1,372 k-points) on 4 vCPUs (AMD EPYC), summing to 1.7 min.", "r²SCAN+rVV10 single point (5 atoms, 1,372 k-points): 23 s on 16 vCPUs (AMD EPYC).", "r²SCAN+rVV10 relaxation in a fixed cell, 3 runs (5 atoms, 196 k-points, cell with vacuum): from 7 s to 8 s (both of those: 5 steps) on 16 vCPUs (AMD EPYC), summing to 23 s.", "r²SCAN+rVV10 single point with band energies (5 atoms, 196 k-points, bands at 102 k-points, cell with vacuum): 9 s on 16 vCPUs (AMD EPYC).", "Together these used 21 vCPU-minutes."]}}